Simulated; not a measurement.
{"formula": "LaPdAl2Ge", "space_group": "I4mm", "property": "electric field gradients and quadrupole couplings", "method": {"name": "r²SCAN", "program": "our DFT code", "known_error": "In our tests on 74 crystals, 83 quadrupole couplings of various elements lay typically 10% from the measured ones, and within 25% four times in five, though small ones can be far off."}, "notes": ["The gradients are for atoms at rest. Vzz is the tensor's principal value of largest size. A coupling is the size of eQVzz/h, for the isotope's tabulated quadrupole moment Q (Stone, IAEA, INDC(NDS)-0833, 2021).", "The gradient at Pd is what is left of large parts that cancel. In our repeats of gradients over 0.3 × 10²¹ V/m² that passed our other checks, our DFT code's and VASP's sizes differed by over a quarter at 3 of 36 sites of Pd and 12 of 55 of Pt."], "caution": "Some of these results are doubtful; see the notes after them.", "values": {"sites": {"La": {"Vzz_1e21_V_per_m2": 5.14, "asymmetry": 0.0, "isotope": "139La", "quadrupole_coupling_size_MHz": 25.6, "highest_NQR_line_MHz": 5.48}, "Pd": {"Vzz_1e21_V_per_m2": -1.61, "asymmetry": 0.0, "isotope": "105Pd", "quadrupole_coupling_size_MHz": 25.6, "highest_NQR_line_MHz": 7.69}, "Al": {"Vzz_1e21_V_per_m2": 2.85, "asymmetry": 0.43, "Vzz_axis": "at right angles to c", "isotope": "27Al", "quadrupole_coupling_size_MHz": 10.1, "highest_NQR_line_MHz": 2.93}, "Ge": {"Vzz_1e21_V_per_m2": -0.76, "asymmetry": 0.0, "isotope": "73Ge", "quadrupole_coupling_size_MHz": 3.6, "highest_NQR_line_MHz": 0.599}}}, "structure": {"cell": {"a": 4.277, "c": 10.934}, "sites": [["La", "2a", 0, 0, 0], ["Pd", "2a", 0, 0, 0.3498], ["Al", "4b", 0, 0.5, 0.2389], ["Ge", "2a", 0, 0, 0.5805]], "relaxed_in": "r²SCAN", "starting_structure": "a guess, made by putting other elements into another crystal's structure, and relaxing or resizing it with learned potentials"}, "ground_state": {"method": "r²SCAN", "program": "our DFT code", "energy_above_hull_meV_per_atom": 0, "magnetic_order": "none"}, "notes_on_the_results": {"notes": ["By Löwdin's projections, Al's p orbital along the axis of Vzz holds 0.59 electrons, and the two across it 0.77 each on average. These counts move charge from anions to cations, so they compare only between sites with like neighbours, and to about 0.03 electron. In our tests an imbalance of under 0.2 electron followed the gradient poorly.", "At La, Pd and Ge, a coarser mesh of k-points may change the gradient by up to a quarter, or by 0.04 × 10²¹ V/m² where it is small."]}, "run_times": {"this_property": ["Our DFT code, r²SCAN single point with electric field gradients, 2 runs (5 atoms): 21 s (1,944 k-points) and 38 s (4,000 k-points) on 4 vCPUs (AMD EPYC).", "Our DFT code, r²SCAN single point (5 atoms, 864 k-points): 19 s on 4 vCPUs (AMD EPYC).", "Together these used 5.2 vCPU-minutes."]}}